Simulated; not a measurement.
{"formula": "NiPdF6", "space_group": "R-3", "property": "a calculation that gave no result", "of": {"calculation": "a search for hops corrected by DFT", "settings": {"ion": "F", "by": "interstitial", "charge": 0, "directions": 3}}, "method": {"name": "a search for hops corrected by DFT, for the crystal as relaxed in r²SCAN+U (U = 2.4 eV on Ni)", "program": "UPET 0.3.1, and the DFT code"}, "notes": ["The remaining notes are on the crystal's structure and ground state.", "In our tests on five chlorides and bromides, the gap in r²SCAN with a U was up to 1.5 eV too narrow. We have tested no fluoride, whose gap may be several eV too narrow.", "r²SCAN+U can choose the wrong magnetic order, or give one to a crystal that really has none."], "structure": {"cell": {"a": 4.897, "c": 13.543}, "sites": [["Ni", "3a", 0, 0, 0], ["Pd", "3b", 0, 0, 0.5], ["F", "18f", -0.0077, 0.3449, 0.751]], "relaxed_in": "r²SCAN+U (U = 2.4 eV on Ni)", "starting_structure": "a calculated one from the Materials Cloud three-dimensional crystals database, as copied in the data set Massive Atomic Diversity"}, "ground_state": {"method": "r²SCAN+U", "program": "dft", "energy_above_hull_meV_per_atom": 0, "magnetic_order": "ferromagnetic"}, "notes_on_the_results": {"notes": ["No barrier is given for interstitial F in a neutral cell in all three directions, since DFT moves the atoms at the two ends of one hop by over a third of its length in all, so one end may have slid into the other. The search ran in the learned potential PET-OMat, in a supercell of 64 atoms that repeats every 9.8 Å, with the crystal's lattice held. The supercell is neutral, but its interstitial may pass charge to the crystal's bands, and a real one may be charged. As the potential relaxes it in this supercell, without DFT, the interstitial can rest in several forms. Form A is a pair of F atoms 1.87 Å apart that share one F site. Form B, which is 0.03 eV higher, is a pair of F atoms 1.88 Å apart that share one F site. Form C, which is 0.10 eV higher, is a pair of F atoms 1.91 Å apart that share one F site. Form D, which is 0.14 eV higher, is at (0.16, 0.04, 0.26), with 1 Ni at 2.39 Å, 2 Pd at 2.78 to 3.18 Å, 2 F at 1.92 to 2.00 Å and 4 more F at 2.43 to 2.65 Å. In r²SCAN+U, form D is the lowest, and form C is as low, form B is 0.08 eV higher and form A is 0.09 eV higher. Energies are counted from the interstitial's lowest form, and the potential's values, in the same supercell, are in brackets. Those values, all of the potential's other figures below and the lengths of the hops come from structures that the potential relaxed and DFT didn't. The potential's figures are counted from its own lowest form, which it puts 0.14 eV below the one that is lowest in r²SCAN+U. The interstitial's hops calculated in r²SCAN+U are one from form B to form B, in which 3 atoms move together, by 0.99, 0.85 and 0.85 Å, with its saddle at 0.09 eV (0.09); one from form A to form A, in which 3 atoms move together, by 1.54, 0.84 and 0.84 Å, at 0.13 eV (0.17); one from form D to form D, of 1.19 Å in the ab plane, at 0.14 eV (0.30); one from form C to form B, in which 3 atoms move together, by 1.53, 0.95 and 0.85 Å, at 0.17 eV (0.28); one from form D to form B, in which 2 atoms move together, by 1.56 and 0.85 Å, at 0.17 eV (0.28); one from form C to form A, of 0.98 Å, at 0.19 eV (0.11); one from form D to form B, in which 2 atoms move together, by 1.51 and 0.85 Å, at 0.19 eV (0.28); one from form B to form B, in which 3 atoms move together, by 2.00, 0.85 and 0.85 Å, at 0.35 eV (0.27). For the saddle at 0.14 eV, DFT's energy is that of a structure which the potential relaxed and DFT didn't. The potential's own energies, on structures that it relaxed and DFT didn't, give 0.28 eV in this supercell. Taken as they stand, DFT's give a path in all three directions at 0.19 eV. That figure fails a check, so it may be far off, and doesn't count as a value. For such a defect a potential can be much farther from DFT than for a simple ion in a salt. In the supercell the potential has 0.27 eV for the saddle that limits its own easiest path, and on the same structures, with no atom moved, a second potential, MACE-MPA-0, has 0.14 eV."]}, "run_times": {"this_calculation": ["The learned potential PET-OMat, relaxations and nudged elastic bands for an interstitial's hops, then single points of the smaller cell in MACE-MPA-0 (65 atoms, at least 23 paths, minima and saddles relaxed again with 257 atoms): 66 min on 16 vCPUs (AMD EPYC).", "The learned potential PET-OMat, finite-difference Hessian to precondition DFT's steps, 12 runs (65 atoms): 40 to 51 s each on 4 vCPUs (AMD EPYC), summing to 9.3 min.", "r²SCAN+U single point, 29 runs (65 atoms, 1 k-point, spin-polarised): 38 to 61 s each on 4 vCPUs (AMD EPYC), summing to 23 min.", "Together these used 20 vCPU-hours."]}}